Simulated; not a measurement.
{"formula": "ZnNiCoF6", "space_group": "P-31c", "property": "dielectric response", "method": {"name": "r²SCAN+U (U = 2.4 eV on Ni and 2.3 eV on Co) finite displacements for the vibrations and the Born charges, by forces and Berry phases, and HSE06 perturbation theory for the electronic permittivity, at 0 K, in its magnetic order", "program": "dft", "known_error": "In our tests of this method on magnetic insulators in which HSE06 gave a value, most of them with a U, the electronic permittivity was typically 5% from the measured one (12 crystals, whose mean errors reached 10%), and the static one typically 7% (15, many measured at room temperature, whose mean errors reached 21%)."}, "notes": ["Perturbation theory here doesn't take r²SCAN with spin, so the electronic permittivity is HSE06's, on the same structure.", "The indices and the reflectance, at normal incidence, hold well below the gap and above the vibrations, and the polarisability is by Clausius and Mossotti's relation. A single permittivity is a mean over directions, and the single index and the reflectance follow from the mean electronic permittivity. The principal indices are listed lowest first, and the birefringence is their spread.", "Tensors have x along a and y in the plane of a and b, and a Born tensor is that of the atom at its site's listed position, with a row for each direction of the field.", "The listed frequencies are harmonic, at Γ and transverse, with each degenerate set given once. Stability away from Γ wasn't calculated.", "The remaining notes are on the crystal's structure and ground state.", "In our tests on five chlorides and bromides, the gap in r²SCAN with a U was up to 1.5 eV too narrow. We have tested no fluoride, whose gap may be several eV too narrow.", "r²SCAN+U can choose the wrong magnetic order, or give one to a crystal that really has none."], "structure": {"cell": {"a": 5.154, "c": 8.751}, "sites": [["Zn", "2c", "1/3", "2/3", 0.25], ["Ni", "2b", 0, 0, 0], ["Co", "2d", "2/3", "1/3", 0.25], ["F", "12i", -0.0026, 0.3284, 0.6273]], "relaxed_in": "r²SCAN+U (U = 2.4 eV on Ni and 2.3 eV on Co)", "starting_structure": "a calculated one from the Alexandria database"}, "values": {"static_permittivity": 5.99, "electronic_permittivity": 2.43, "ionic_permittivity": 3.56, "refractive_index": 1.56, "principal_refractive_indices": [1.535, 1.572, 1.572], "birefringence": 0.037, "reflectance_below_the_gap": 0.048, "electronic_polarisability_Å3_per_formula_unit": 7.77, "static_permittivity_tensor": [[5.82, 0, 0], [0, 5.82, 0], [0, 0, 6.33]], "electronic_permittivity_tensor": [[2.47, 0, 0], [0, 2.47, 0], [0, 0, 2.36]], "born_charges_e": [{"site": "Zn", "mean": 2.27, "tensor": [[2.39, 0, 0], [0, 2.39, 0], [0, 0, 2.02]]}, {"site": "Ni", "mean": 2.24, "tensor": [[2.22, -0.01, 0], [0.01, 2.22, 0], [0, 0, 2.29]]}, {"site": "Co", "mean": 2.18, "tensor": [[2.28, 0, 0], [0, 2.28, 0], [0, 0, 1.99]]}, {"site": "F", "mean": -1.12, "tensor": [[-1.11, 0, 0.2], [0, -1.18, -0.38], [0.22, -0.41, -1.05]]}], "infrared_active_frequencies_cm-1": [115, 136, 170, 181, 215, 248, 250, 253, 306, 339, 354, 372, 380, 440], "permittivity_that_each_adds": [0.03, 0.01, 0.68, 0.07, 0.51, 0.23, 0.05, 0.02, 0.0, 0.35, 0.01, 0.59, 1.01, 0.0], "other_optical_frequencies_cm-1": [82, 113, 144, 183, 206, 227, 251, 265, 265, 293, 294, 310, 330, 373, 390, 405, 414, 492, 497, 500], "highest_polar_longitudinal_frequency_cm-1": 518}, "ground_state": {"method": "r²SCAN+U", "program": "dft", "energy_above_hull_meV_per_atom": 36, "magnetic_order": "ferrimagnetic"}, "notes_on_the_results": {"notes": ["Of the 3.56 that the ions add to the mean permittivity, 1.01 comes from the vibration at 380 cm⁻¹ (kinetic energy 82% F), 0.68 from that at 170 cm⁻¹ (75% F and 21% Ni) and 0.59 from that at 372 cm⁻¹ (81% F). The polar vibrations' mean frequency, weighted by what each adds and taken over inverse squares, is 251 cm⁻¹.", "The lowest optical vibration's kinetic energy is 47% Zn, 39% Co and 15% F, and the highest one's 83% F.", "The structure's symmetry forbids piezoelectricity.", "For comparison, the crystal was relaxed again and calculated wholly in PBEsol, with a U of 3.32 eV on Co and 6.2 eV on Ni. Its volume there is 0.2% larger. Its gap on the k-mesh is then 3.36 eV. That gives a mean electronic permittivity of 2.73 and a static one of 6.50, with the lowest vibration at 85 cm⁻¹. That relaxation, and any run in PBEsol with phonons or Berry phases, count in this record's times, but not in its values."]}, "run_times": {"this_property": ["r²SCAN+U finite-difference Γ-point phonons with their ground state (18 atoms, 48 k-points, spin-polarised): 1.7 min on 16 vCPUs (AMD EPYC).", "r²SCAN+U single point with Berry-phase polarisation (18 atoms, 75 k-points, spin-polarised): 10 s on 4 vCPUs (AMD EPYC).", "r²SCAN+U single point with Berry-phase polarisation, 9 runs (18 atoms, 75 k-points, spin-polarised): 13 to 60 s each on 16 vCPUs, summing to 3.8 min.", "HSE06 single point (18 atoms, 18 k-points, spin-polarised): 63 s on 16 vCPUs (AMD EPYC).", "HSE06 DFPT permittivity and Born charges with their ground state (18 atoms, 18 k-points, further k-points of its own for the field's response, spin-polarised): 3.9 min on 16 vCPUs (AMD EPYC).", "PBEsol+U single point, 5 runs (18 atoms, spin-polarised): from 8 s (48 k-points) to 27 s (320 k-points) on 4 vCPUs (AMD EPYC), summing to 61 s.", "PBEsol+U search for the lowest filling of the orbitals, 2 runs (18 atoms, 18 k-points, spin-polarised, light settings): 8 to 24 s each on 4 vCPUs (AMD EPYC).", "PBEsol+U relaxation (18 atoms, 48 k-points, spin-polarised, 5 steps): 20 s on 4 vCPUs (AMD EPYC).", "PBEsol+U single point with band energies, 2 runs (18 atoms, 320 k-points, spin-polarised): 10 s (bands at 3 k-points) and 11 s (bands at 51 k-points) on 16 vCPUs (AMD EPYC).", "PBEsol+U DFPT Γ-point phonons, permittivity and Born charges with their ground state (18 atoms, 48 k-points, further k-points of its own for the field's response, spin-polarised): 86 s on 16 vCPUs (AMD EPYC).", "Together these used 3.4 vCPU-hours."]}}